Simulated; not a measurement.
{"formula": "CoPd5Cu2", "space_group": "I4/mmm", "property": "orbital make-up of the electronic states", "method": {"name": "r²SCAN, with Löwdin's projections of the states", "program": "our DFT code", "known_error": "In our tests on 61 crystals, our DFT code and VASP agreed within 0.05 eV on a centre and 1 point on a share nine times in ten, but another choice of orbitals often changes a share by 10 to 60% of itself, and typically moves a centre by 0.1 eV, or by 0.3 for an early metal's d and 0.7 for a metal's p."}, "notes": ["Our DFT code projects the states on free atoms' orbitals, made orthogonal by Löwdin's method, and our own script averages over energy, so counts and shares are approximate.", "A shell's centre is the mean energy of the middle 80% of its filled states, over all its element's atoms, and its marks are the means around their 10% and 90% points. Its count includes its share of the bonds, so a formally empty shell has one too.", "Energies are from the Fermi level, and states are counted down to −12 eV. A shell may have gaps between its marks, so its centre is a mean and needn't be a level. Weight in a distant band can pull a mark far out, and the centre too.", "Densities of states are of both spins, and are converged to about 5%, except beside narrow peaks and in dips. Those at the Fermi level are averaged over about 0.1 eV, so beside a steep edge they take in its tail.", "The rest of the states lies in shells that aren't named, such as most elements' outer s, or in no orbital, as between the atoms. Most metals' empty p shells aren't projected on, so their neighbours' counts and shares take in part of that weight.", "The remaining notes are on the crystal's structure and ground state.", "r²SCAN puts the magnetic metals Cr, Fe and Co too low in energy beside many of their compounds, so one that has been made can seem unstable, most of all where that element is among its competing phases.", "r²SCAN can give a metal moments that are too large, or that the real one lacks, and can choose the wrong order."], "caution": "The crystal's structure or ground state is in some doubt; see the notes after the results.", "values": {"filled_shells": {"Co 3d": {"electrons_per_atom": 7.5, "centre_eV": -2.99, "lower_mark_eV": -4.9, "upper_mark_eV": -0.9}, "Pd 4d": {"electrons_per_atom": 9.4, "centre_eV": -2.82, "lower_mark_eV": -4.9, "upper_mark_eV": -0.8}, "Cu 3d": {"electrons_per_atom": 9.8, "centre_eV": -2.31, "lower_mark_eV": -3.9, "upper_mark_eV": -1.0}}, "states_at_the_fermi_level_per_eV_per_atom": 0.57, "mean_states_per_eV_per_atom_in_ranges_from_the_fermi_level": {"−1.5 to 0 eV": 1.52, "−0.3 to 0 eV": 0.63, "0 to 0.3 eV": 0.57, "0 to 1.5 eV": 0.52}, "shares_at_the_fermi_level_percent": {"Pd 4d": 65, "Co 3d": 10, "Cu 3d": 6, "the rest": 19}, "states_at_the_fermi_level_per_eV_per_atom_of_its_element": {"Co 3d": 0.46, "Pd 4d": 0.59, "Cu 3d": 0.13}}, "structure": {"cell": {"a": 5.469, "c": 7.392}, "sites": [["Co", "2a", 0, 0, 0], ["Pd", "2b", 0, 0, 0.5], ["Pd", "8f", 0.25, 0.25, 0.25], ["Cu", "4c", 0, 0.5, 0]], "relaxed_in": "r²SCAN", "starting_structure": "a calculated one from the Alexandria database"}, "ground_state": {"method": "r²SCAN", "program": "our DFT code", "energy_above_hull_meV_per_atom": 41, "magnetic_order": "antiferromagnetic"}, "notes_on_the_results": {"notes": ["Within 1.5 eV of the Fermi level the density of states, per eV and atom and averaged over about 0.1 eV, is highest (2.51) at −0.75 eV. Within 1.5 eV of the Fermi level it is lowest (0.22) at the upper end of that range.", "The remaining notes are on the crystal's structure and ground state.", "In its magnetic order, a distortion shifts atoms by up to 0.02 Å, which is averaged out in the structure that is given."]}, "run_times": {"this_property": ["Our DFT code, r²SCAN single point with density of states (32 atoms, 147 k-points, 720-point k-mesh for the density of states, spin-polarised): 84 s on 16 vCPUs (AMD EPYC)."]}}